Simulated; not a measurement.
{"formula": "Ca2Cu3AgP4", "space_group": "P-4m2", "property": "relaxed structure and formation energy", "method": {"name": "r²SCAN", "program": "dft", "known_error": "On compounds other than oxides and halides in our tests, it missed measured formation enthalpies by 0.06 eV per atom and volumes by 1.6% on average. Its competing phases and elements may have used any of our builds. Put on one zero, their energies agreed within 0.13 meV per atom in nine of ten, but about one magnetic run in fifty ended in another state."}, "notes": ["A learned potential took the relaxation's first steps, and DFT finished it. No distortion of lower symmetry was looked for, except any that an order of spins or orbitals brings, so the crystal may be unstable against one.", "The hull is built from a list of measured and predicted phases of these elements, in the same method. Most of those were relaxed by a learned potential and then loosely by DFT, which in a few left the potential's cell as it was.", "In our tests the cohesive energies of 22 transition metals missed by 0.4 eV per atom on average, and a compound carries its elements' errors in proportion.", "The states at the Fermi level are averaged over about 0.1 eV.", "A label such as Cu1 counts that element's sites, in the structure's order.", "Our list of phases has no other structure of this formula, so none was compared."], "structure": {"cell": {"a": 4.078, "c": 9.974}, "sites": [["Ca", "2g", 0, 0.5, 0.254], ["Cu", "1a", 0, 0, 0], ["Cu", "2g", 0, 0.5, 0.6225], ["Ag", "1b", 0.5, 0.5, 0], ["P", "1c", 0.5, 0.5, 0.5], ["P", "1d", 0, 0, 0.5], ["P", "2g", 0, 0.5, 0.8515]], "relaxed_in": "r²SCAN", "before_relaxation": {"source": "a calculated one from the Alexandria database", "space_group": "P-4m2", "cell": {"a": 4.117, "c": 9.991}, "sites": [["Ca", "2g", 0, 0.5, 0.255], ["Cu", "1a", 0, 0, 0], ["Cu", "2g", 0, 0.5, 0.6224], ["Ag", "1b", 0.5, 0.5, 0], ["P", "1c", 0.5, 0.5, 0.5], ["P", "1d", 0, 0, 0.5], ["P", "2g", 0, 0.5, 0.8523]]}}, "values": {"formation_energy_eV_per_atom": -0.561, "energy_above_hull_meV_per_atom": 98, "cohesive_energy_eV_per_atom": 3.79, "band_gap_eV": 0.0, "states_at_fermi_level_per_eV_per_atom": 0.34, "unenhanced_sommerfeld_coefficient_mJ_per_K2_per_mol_of_atoms": 0.79, "density_g_per_cm3": 5.03, "volume_Å3_per_atom": 16.59, "magnetic_order": "none", "dimensions_of_bonding": 3, "is_polar": false, "nearest_neighbours_Å": {"Cu–P": 2.28, "Ag–P": 2.52, "Ca–P": 3.07}, "neighbours": {"Ca": "8 P (4 at 3.07 and 4 at 3.19 Å), 6 Cu (4 at 3.14 and 2 at 3.25 Å) and 2 Ag at 3.25 Å", "Cu1": "4 P at 2.52 Å, 4 Ag at 2.88 Å and 4 Ca at 3.25 Å [CuP₄ tetrahedron]", "Cu2": "5 P (1 at 2.28 and 4 at 2.38 Å) [distorted CuP₅ square pyramid]", "Ag": "4 P at 2.52 Å, 4 Cu at 2.88 Å and 4 Ca at 3.25 Å [AgP₄ tetrahedron]", "P1 and P2": "4 Cu at 2.38 Å and 4 Ca at 3.19 Å", "P3": "3 Cu (1 at 2.28 and 2 at 2.52 Å), 2 Ag at 2.52 Å and 4 Ca at 3.07 Å"}, "shortest_distances_of_other_pairs_Å": {"Cu–Cu": 3.78}, "lowest_mixture_of_other_formulas": [{"formula": "Ca2Cu3P4", "space_group": "Ibam", "share_of_atoms": 0.9, "formation_energy_eV_per_atom": -0.733, "structure_is_from": "OQMD"}, {"formula": "Ag", "share_of_atoms": 0.1}], "energy_above_that_mixture_meV_per_atom": 98}, "notes_on_the_results": {"notes": ["Through its 8 P, Ca shares faces with 4 Ca and 5 Cu, edges with 4 Ca, 2 Cu and 2 Ag, and corners with 4 Ca, 8 Cu and 4 Ag. Through its 4 P, Cu1 shares edges with 4 Ca and 4 Ag, and corners with 8 Ca and 8 Cu (Cu–P–Cu 108 to 126°). Through its 5 P, Cu2 shares faces with 5 Ca, edges with 4 Cu, and corners with 4 Ca, 6 Cu (Cu–P–Cu 118 to 126°) and 2 Ag. Through its 4 P, Ag shares edges with 4 Ca and 4 Cu, and corners with 8 Ca, 4 Cu and 4 Ag (Ag–P–Ag 108°).", "The formation energy is relative to fcc Ca, fcc Cu, fcc Ag and black P (measured enthalpies usually start from red P or else from white P, which lies higher).", "No lower state came from starting with parallel spins."]}, "run_times": {"relaxation_and_ground_state": ["The learned potential PET-MAD, first guess at the structure, which DFT may not use (10 atoms): 14 s on 4 vCPUs (AMD EPYC).", "r²SCAN single point, 5 runs (10 atoms): from 7 s (196 k-points, light settings) to 32 s (576 k-points) on 4 vCPUs, summing to 95 s.", "r²SCAN relaxation, 2 runs (10 atoms): 12 s (256 k-points, 6 steps) and 18 s (576 k-points, 5 steps) on 16 vCPUs (Intel Xeon).", "r²SCAN single point with band energies (10 atoms, 256 k-points, bands at 148 k-points): 16 s on 16 vCPUs (Intel Xeon).", "Together these used 20 vCPU-minutes."]}}